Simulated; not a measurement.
{"formula": "Cs2UBr2Cl4", "space_group": "I4/mmm", "property": "orbital make-up of the electronic states", "method": {"name": "r²SCAN+U (U = 1 eV on uranium), with Löwdin's projections of the states", "program": "dft", "known_error": "We haven't tested it with a U on an f shell, and without a U another choice of orbitals often changes a share by 10 to 60% of itself, and typically moves a centre by 0.1 eV, or by 0.3 for an early metal's d and 0.7 for a metal's p."}, "notes": ["The DFT code projects the states on free atoms' orbitals, made orthogonal by Löwdin's method, and our own script averages over energy, so counts and shares are approximate.", "A shell's centre is the mean energy of the middle 80% of its filled states, over all its element's atoms, and its marks are the means around their 10% and 90% points. Its count includes its share of the bonds, so a formally empty shell has one too.", "Energies are from the valence-band top, and states are counted down to −12 eV, or −17 for Cs 5p, U 6d, Br 4p and Cl 3p. A shell may have gaps between its marks, so its centre is a mean and needn't be a level. Weight in a distant band can pull a mark far out, and the centre too.", "The U lowers the filled states of the shell that it acts on and raises the empty ones, so these figures depend on its size.", "In reality the 5f states of U are much changed by spin–orbit coupling and by correlation, which are left out, so their figures are only a rough guide.", "The shares of the highest filled and the lowest empty state are means over any states that are degenerate with them. Those within 0.3 eV can differ, since a flatter band nearby can outweigh that state.", "The rest of the states lies in shells that aren't named, such as most elements' outer s, or in no orbital, as between the atoms. Most metals' empty p shells aren't projected on, so their neighbours' counts and shares take in part of that weight.", "The empty d shell of Cs isn't projected on, so the other atoms' shares take in part of that weight.", "The d shell of U is wide enough to take in part of the neighbours' states, so its weight in the filled states can be too high.", "These states are calculated without spin–orbit coupling, which would split Br 4p and Cs 5p.", "The remaining notes are on the crystal's structure and ground state.", "The ground state's moments on uranium are the spins alone, without the orbital moments that spin–orbit coupling brings. The real moments on uranium, and their order, may be quite different, or they may vanish.", "In our tests on UO₂, CeO₂ and CeF₃, the gap in r²SCAN+U was about 1 to 3 eV too narrow (against the measured gaps in Chen and Kaltsoyannis, J. Phys. Chem. C 126, 11426, 2022; Lukens et al., Chemical Science, 2023; and Itoh et al., Journal of Luminescence, 2009).", "With spin–orbit coupling a gap in r²SCAN+U is usually too narrow, so it needn't be nearer the real one than the gap without.", "r²SCAN+U can choose the wrong magnetic order, or give one to a crystal that really has none."], "caution": "The crystal's structure or ground state is in some doubt; see the notes after the results.", "values": {"filled_shells": {"Cs 5p": {"electrons_per_atom": 6.0, "centre_eV": -7.3, "lower_mark_eV": -7.4, "upper_mark_eV": -7.2}, "U 6d": {"electrons_per_atom": 2.2, "centre_eV": null, "lower_mark_eV": null, "upper_mark_eV": -2.4}, "U 5f": {"electrons_per_atom": 2.8, "centre_eV": -0.73, "lower_mark_eV": -2.3, "upper_mark_eV": 0.0}, "Br 4p": {"electrons_per_atom": 5.4, "centre_eV": -1.69, "lower_mark_eV": -2.7, "upper_mark_eV": -1.2}, "Cl 3p": {"electrons_per_atom": 5.4, "centre_eV": -2.46, "lower_mark_eV": -3.4, "upper_mark_eV": -1.6}}, "shares_within_0.3_eV_of_the_valence_band_top_percent": {"U 5f": 81, "Br 4p": 12, "Cl 3p": 6, "the rest": 1}, "shares_within_0.3_eV_of_the_conduction_band_bottom_percent": {"U 5f": 94, "Cl 3p": 5, "the rest": 1}, "shares_of_the_highest_filled_state_percent": {"U 5f": 78, "Br 4p": 14, "Cl 3p": 7, "the rest": 1}, "shares_of_the_lowest_empty_state_percent": {"U 5f": 94, "Cl 3p": 5, "the rest": 1}, "other_spins_edge_below_the_valence_band_top_eV": 1.03, "other_spins_edge_above_the_conduction_band_bottom_eV": 0.96, "top_and_bottom_have_opposite_spins": false}, "structure": {"cell": {"a": 7.679, "c": 11.059}, "sites": [["Cs", "4d", 0, 0.5, 0.25], ["U", "2a", 0, 0, 0], ["Br", "4e", 0, 0, 0.2548], ["Cl", "8h", 0.2408, 0.2408, 0]], "relaxed_in": "r²SCAN+U (U = 1 eV on uranium)", "starting_structure": "a calculated one, made by putting other elements into a structure from the Materials Project or the Crystallography Open Database and relaxing it with the learned potential PET-OMat"}, "ground_state": {"method": "r²SCAN+U", "program": "dft", "energy_above_hull_meV_per_atom": 3, "magnetic_order": "ferromagnetic", "kind_of_order_is_decided_in_this_method": false}, "notes_on_the_results": {"notes": ["Part of U 6d lies far down, among the s bands, which pull its lower mark down to −14.6 eV, and can pull its centre too, which comes out at −4.92 eV, so neither is given as a value.", "The highest energy at which Cs 5p holds most of the states is −7.23 eV, and the next band begins 3.45 eV above that.", "The remaining notes are on the crystal's structure and ground state.", "The crystal's relaxation began in space group Fmmm with 9 atoms in the primitive cell, and ended within 0.03 Å of the higher symmetry of space group I4/mmm.", "The magnetic order is undecided, since the lowest states are too close to rank with confidence. The spins lie 7.7 Å or more apart and hardly couple, so they would be paramagnetic at all but the lowest temperatures.", "The electrons with a U may settle in several states, and this is the lowest that a search found in this cell."]}, "run_times": {"this_property": ["r²SCAN+U single point with density of states (9 atoms, 5×5×5 k-mesh, 10×10×10 k-mesh for the density of states, spin-polarised): 89 s on 16 vCPUs (Intel Xeon)."]}}